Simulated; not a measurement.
{"formula": "ScZrAu4", "space_group": "P4/mmm", "property": "plasma frequency and Fermi velocity", "method": {"name": "r²SCAN", "program": "The DFT code and BoltzTraP2 26.3.1", "known_error": "In our tests on 28 metals, its plasma frequencies missed the measured ones by 13% in the median and were mostly too high, most of all in the magnets Fe and FeSn, at 1.7 and 2.6 times the measured."}, "notes": ["BoltzTraP2 interpolated the bands from 1140 irreducible k-points. The sums over the Fermi surface are at 300 K, without spin–orbit coupling. The plasma frequency is Drude's, unscreened. All electrons are taken to have one mean free path λ, which isn't calculated. Correlations that make electrons heavier are left out."], "structure": {"cell": {"a": 3.565, "c": 8.744}, "sites": [["Sc", "1a", 0, 0, 0], ["Zr", "1d", 0.5, 0.5, 0.5], ["Au", "2g", 0, 0, 0.3331], ["Au", "2h", 0.5, 0.5, 0.1639]], "relaxed_in": "r²SCAN", "starting_structure": "a calculated one from the Open Quantum Materials Database"}, "values": {"plasma_frequency_eV": 3.43, "rms_fermi_velocity_1e5_m_per_s": 5.35, "resistivity_times_mean_free_path_1e-16_ohm_m2": 23.2, "lowest_plasma_frequency_eV": 1.78, "highest_plasma_frequency_eV": 4.0, "resistivity_times_mean_free_path_along_best_axis_1e-16_ohm_m2": 17.0, "resistivity_times_mean_free_path_along_worst_axis_1e-16_ohm_m2": 86.1}, "ground_state": {"method": "r²SCAN", "program": "dft", "energy_above_hull_meV_per_atom": 0, "magnetic_order": "none"}, "notes_on_the_results": {"notes": ["The plasma frequency is 4.00 eV in the ab plane and 1.78 along c, with a root mean square of 3.43. On their own k-mesh, these sums have 0.29 states per eV and atom at the Fermi level.", "The resistivity times λ is 17.0 × 10⁻¹⁶ Ω m² in the ab plane and 86.1 along c, with a harmonic mean of 23.2."]}, "run_times": {"this_property": ["r²SCAN single point with band energies, 5 runs (6 atoms, 384 k-points): from 12 s (bands at 75 k-points) to 21 s (bands at 320 k-points) on 4 vCPUs (AMD EPYC), summing to 77 s.", "r²SCAN single point with band energies, 2 runs (6 atoms, 384 k-points): 9 s (bands at 440 k-points) and 11 s (bands at 1,140 k-points) on 16 vCPUs (AMD EPYC).", "BoltzTraP2, band interpolation and Boltzmann transport, 4 runs (6 atoms, 4 bands): from 6 s (75 irreducible k-points) to 11 s (1,140 irreducible k-points) on 4 vCPUs (AMD EPYC), summing to 31 s.", "Together these used 13 vCPU-minutes."]}}